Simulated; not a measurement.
{"formula": "LaAu2In4", "space_group": "Pnma", "property": "electric field gradients and quadrupole couplings", "method": {"name": "r²SCAN", "program": "dft", "known_error": "These runs use's own PAW data, which differ from the ground state's."}, "notes": ["The gradients are for atoms at rest. Vzz is the tensor's principal value of largest size. A coupling is the size of eQVzz/h, for the isotope's tabulated quadrupole moment Q (Stone, IAEA, INDC(NDS)-0833, 2021). A site's number counts its element's sites in the structure's order.", "Spin–orbit coupling is left out, which can move the gradients at and beside Au and In. In our tests it moved some heavy elements' by next to nothing, and Bi's in Bi₂Se₃ by over half."], "caution": "Some of these results are doubtful; see the notes after them.", "values": {"sites": {"La": {"Vzz_1e21_V_per_m2": 6.78, "asymmetry": 0.62, "isotope": "139La", "quadrupole_coupling_size_MHz": 33.8, "highest_NQR_line_MHz": 6.94}, "Au1": {"Vzz_1e21_V_per_m2": 3.92, "asymmetry": 0.1, "Vzz_axis": "towards a neighbouring In", "isotope": "197Au", "quadrupole_coupling_size_MHz": 51.9, "highest_NQR_line_MHz": 26.0}, "Au2": {"Vzz_1e21_V_per_m2": 5.08, "asymmetry": 0.99, "isotope": "197Au", "quadrupole_coupling_size_MHz": 67.2, "highest_NQR_line_MHz": 38.7}, "In1": {"Vzz_1e21_V_per_m2": -9.26, "asymmetry": 0.72, "isotope": "115In", "quadrupole_coupling_size_MHz": 173, "highest_NQR_line_MHz": 27.6}, "In2": {"Vzz_1e21_V_per_m2": 6.58, "asymmetry": 0.81, "isotope": "115In", "quadrupole_coupling_size_MHz": 123, "highest_NQR_line_MHz": 19.3}, "In3": {"Vzz_1e21_V_per_m2": -6.78, "asymmetry": 0.32, "isotope": "115In", "quadrupole_coupling_size_MHz": 127, "highest_NQR_line_MHz": 20.9}, "In4": {"Vzz_1e21_V_per_m2": 9.77, "asymmetry": 0.36, "isotope": "115In", "quadrupole_coupling_size_MHz": 182, "highest_NQR_line_MHz": 30.1}}}, "structure": {"cell": {"a": 18.626, "b": 4.715, "c": 7.481}, "sites": [["La", "4c", 0.1415, 0.25, 0.0233], ["Au", "4c", 0.2162, 0.25, 0.5334], ["Au", "4c", 0.4634, 0.25, 0.7434], ["In", "4c", 0.0659, 0.25, 0.4815], ["In", "4c", 0.3106, 0.25, 0.2337], ["In", "4c", 0.316, 0.25, 0.8258], ["In", "4c", 0.4648, 0.25, 0.3564]], "relaxed_in": "r²SCAN", "starting_structure": "a measured one from the Crystallography Open Database"}, "ground_state": {"method": "r²SCAN", "program": "dft", "energy_above_hull_meV_per_atom": 0, "magnetic_order": "none"}, "notes_on_the_results": {"notes": ["By Löwdin's projections in the DFT code, Au1's d orbitals hold 9.58 electrons, and dxy + dx²−y² − (dxz + dyz)/2 − dz² is −0.01, with z along the axis of Vzz; Au2's d orbitals hold 9.59 electrons, and dxy + dx²−y² − (dxz + dyz)/2 − dz² is −0.01, with z along the axis of Vzz. These counts move charge from anions to cations, so they compare only between sites with like neighbours, and to about 0.03 electron. A positive imbalance makes Vzz more positive, but uneven p orbitals, which aren't counted, often outweigh it.", "The gradient at Au1 and Au2 is less sure than the known error says. Those of linear gold(I) were 11 to 38% too small, and those of square-planar gold(III) up to 1.9 mm/s off, most of all where the measured one is near zero.", "At La, In1, In2, In3 and In4, a coarser mesh of k-points may change the gradient by up to a quarter, or by 0.04 × 10²¹ V/m² where it is small.", "Where the asymmetry is near 1, Vzz's sign and axis say little."]}, "run_times": {"this_property": ["r²SCAN single point with electric field gradients (28 atoms, 160 k-points): 3.8 min on 4 vCPUs (Intel Xeon).", "r²SCAN single point with electric field gradients on a coarser k-mesh as a check (28 atoms, 100 k-points): 3.0 min on 4 vCPUs (Intel Xeon).", "r²SCAN single point (28 atoms, 140 k-points): 54 s on 16 vCPUs (AMD EPYC).", "Together these used 42 vCPU-minutes."]}}